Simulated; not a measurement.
{"formula": "Ga2GeTe", "space_group": "I-42d", "property": "infrared spectrum", "method": {"name": "r²SCAN+rVV10, from the harmonic vibrations at Γ and the Born charges, with the response to a field in r²SCAN", "program": "dft", "known_error": "In our tests of r²SCAN on 200 measured infrared and Raman lines of 41 crystals, half of the frequencies were within 1.6% and nine in ten within 7%, soft ones worst, but no intensity was compared with a measurement."}, "notes": ["By symmetry, the optical modes are A1 + 3B1, seen in Raman spectra alone; 3B2 + 6E, seen in both Raman and infrared spectra; and 2A2, seen in neither.", "The lines are at their harmonic, transverse frequencies. Stability away from Γ wasn't calculated. Only some are described one by one, mostly the strongest. Intensities are areas, averaged over directions and for a mole of the formula as it's written. A relative one has the largest as 100. Brackets give the direction of the field that is absorbed. Only the main shares of the kinetic energy are given. A line with no motion named may still stretch bonds.", "The values leave out spin–orbit coupling.", "The remaining notes are on the crystal's structure and ground state.", "Without spin–orbit coupling, a narrow gap in r²SCAN+rVV10 of a compound of Sb, Te, Hg or Tl can be too wide as well as too narrow.", "With spin–orbit coupling a gap in r²SCAN+rVV10 is usually too narrow, so it needn't be nearer the real one than the gap without."], "caution": "Some of these results are doubtful; see the notes after them.", "values": {"infrared_active_lines": 9, "strongest_line_cm-1": 163, "its_intensity_km_per_mol": 124, "total_intensity_km_per_mol": 524, "highest_polar_longitudinal_frequency_cm-1": 299, "lines": [{"frequency_cm-1": 59, "symmetry": "E (⊥ c)", "relative_intensity": 0, "raman_active": true, "kinetic_energy": "Ga 52%, Te 37%"}, {"frequency_cm-1": 93, "symmetry": "B2 (∥ c)", "relative_intensity": 3, "raman_active": true, "kinetic_energy": "Ga 45%, Ge 29%, Te 26%"}, {"frequency_cm-1": 140, "symmetry": "E (⊥ c)", "relative_intensity": 48, "raman_active": true, "kinetic_energy": "Te 60%, Ge 23%, Ga 17%"}, {"frequency_cm-1": 159, "symmetry": "B2 (∥ c)", "relative_intensity": 74, "raman_active": true, "kinetic_energy": "Ga 64%, Te 36%"}, {"frequency_cm-1": 163, "symmetry": "E (⊥ c)", "relative_intensity": 100, "raman_active": true, "kinetic_energy": "Te 54%, Ga 45%"}, {"frequency_cm-1": 231, "symmetry": "E (⊥ c)", "relative_intensity": 94, "raman_active": true, "kinetic_energy": "Ge 59%, Ga 38%", "motion": "stretches Ga–Ge"}, {"frequency_cm-1": 281, "symmetry": "E (⊥ c)", "relative_intensity": 59, "raman_active": true, "kinetic_energy": "Ga 50%, Ge 49%", "motion": "stretches Ga–Ge"}, {"frequency_cm-1": 296, "symmetry": "B2 (∥ c)", "relative_intensity": 43, "raman_active": true, "kinetic_energy": "Ga 50%, Ge 49%", "motion": "stretches Ga–Ge"}], "all_absorbing_lines_cm-1": [59, 87, 93, 140, 159, 163, 231, 281, 296], "their_relative_intensities": [0, 1, 3, 48, 74, 100, 94, 59, 43]}, "structure": {"cell": {"a": 5.934, "c": 11.883}, "sites": [["Ga", "8d", 0.2056, 0.25, 0.125], ["Ge", "4a", 0, 0, 0], ["Te", "4b", 0, 0, 0.5]], "relaxed_in": "r²SCAN+rVV10", "starting_structure": "a calculated one from the Alexandria database"}, "ground_state": {"method": "r²SCAN+rVV10", "program": "dft", "energy_above_hull_meV_per_atom": 0, "magnetic_order": "none"}, "notes_on_the_results": {"notes": ["The second strongest line, at 231 cm⁻¹, is 94% as strong as the strongest, so a small error could make them change places.", "The Born charges, as means over directions and each element's atoms, are 1.90 for Ga, −1.09 for Ge and −2.71 for Te."]}, "run_times": {"this_property": ["r²SCAN+rVV10 finite-difference Γ-point phonons with their ground state (8 atoms, 200 k-points): 1.8 min on 16 vCPUs (AMD EPYC).", "r²SCAN DFPT permittivity and Born charges with their ground state (8 atoms, 200 k-points, 2,240-point k-mesh for the field's response in a reduced basis): 20 min on 32 vCPUs (AMD EPYC).", "Together these used 11 vCPU-hours."]}}